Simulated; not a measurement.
{"formula": "Ag2ZnSnS4", "space_group": "I-42m", "property": "elastic stiffness", "method": {"name": "r²SCAN, from the stresses under strains of about 1% with the atoms relaxed, at 0 K", "program": "dft", "known_error": "In our tests of r²SCAN on semiconductors and insulators without moments, the bulk modulus was typically 6% from the measured one (167 crystals), and the shear modulus 4%, mostly too high (57)."}, "notes": ["The constants are the independent ones, in Voigt's notation, with x along a and y in the plane of a and b.", "The first three moduli are a polycrystal's, as Hill's means of Reuss's and Voigt's bounds, and they give the sound speeds and the Debye temperature. The hydrostatic bulk modulus is a single crystal's, in the limit of zero pressure. The minimum conductivity is Cahill's estimate of what vibrations alone would carry in the same solid fully disordered, at high temperature, and isn't the crystal's.", "An elastically stable crystal can still have unstable vibrations.", "The values leave out spin–orbit coupling.", "The remaining notes are on the crystal's structure and ground state.", "A real form can lie above another if it is made at high pressure or temperature. DFT can also misrank two forms, as r²SCAN puts rutile above anatase, and hcp Co above bcc.", "r²SCAN puts Cu's and Ag's filled d levels too high, so such a compound's gap is typically 0.6 to 1.1 eV too narrow, and can close."], "caution": "The crystal's structure or ground state is in some doubt; see the notes after the results.", "values": {"bulk_modulus_GPa": 61.9, "shear_modulus_GPa": 18.0, "young_modulus_GPa": 49.3, "poisson_ratio": 0.37, "elastically_stable": true, "elastic_constants_GPa": {"C11": 72.1, "C12": 55.4, "C13": 54.3, "C33": 87.1, "C44": 23.0, "C66": 31.2}, "density_g_per_cm3": 4.78, "hydrostatic_bulk_modulus_GPa": 61.6, "bulk_modulus_bounds_GPa": [61.6, 62.1], "shear_modulus_bounds_GPa": [16.1, 19.9], "universal_anisotropy_index": 1.2, "bulk_over_shear_modulus": 3.43, "young_moduli_along_x_y_z_GPa": [26.1, 26.1, 40.8], "linear_compressibilities_along_x_y_z_per_TPa": [6.3, 6.3, 3.63], "longitudinal_sound_speed_km_per_s": 4.24, "transverse_sound_speed_km_per_s": 1.94, "mean_sound_speed_km_per_s": 2.19, "debye_temperature_K": 229, "minimum_lattice_thermal_conductivity_W_per_m_K": 0.56}, "measured": ["Measured on Ag2ZnSnS4 (pirquitasite, I-4): density 4.822 g/cm³ (calculated from X-ray cell, X-ray diffraction)."], "structure": {"cell": {"a": 5.48, "c": 12.211}, "sites": [["Ag", "4d", 0, 0.5, 0.25], ["Zn", "2a", 0, 0, 0], ["Sn", "2b", 0, 0, 0.5], ["S", "8i", 0.2443, 0.2443, 0.1145]], "relaxed_in": "r²SCAN", "starting_structure": "a calculated one from the Materials Project"}, "ground_state": {"method": "r²SCAN", "program": "dft", "energy_above_hull_meV_per_atom": 20, "magnetic_order": "none"}, "notes_on_the_results": {"notes": ["The remaining notes are on the crystal's structure and ground state.", "The crystal lies 20 meV per atom above another structure of this formula, one from Alexandria in space group I-4."]}, "run_times": {"this_property": ["r²SCAN relaxation in a fixed cell for the elastic constants, 5 runs (8 atoms, 288 k-points): from 10 s (2 steps) to 59 s (5 steps) on 16 vCPUs (Intel Xeon), summing to 3.4 min.", "r²SCAN single point for the elastic constants (8 atoms, 288 k-points): 14 s on 4 vCPUs (Intel Xeon).", "Together these used 55 vCPU-minutes."]}}